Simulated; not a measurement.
{"formula": "RhIr3Ga4", "space_group": "P4/mmm", "property": "optical response and colour of a metal", "method": {"name": "r²SCAN", "program": "dft", "known_error": "In our tests on 21 metals, its reflectance near 633 nm missed the measured one by 4 percentage points in the median, but by 19 to 28 in copper, TiN and AuAl₂, and in an earlier test by 38 in VN."}, "notes": ["The spectrum is that of independent particles, without local fields or spin–orbit coupling. The free electrons' damping isn't calculated, but taken as 0.1 eV. The transitions between bands are smeared by 0.1 eV, and their lifetimes, which would smooth peaks and dips, are left out.", "A reflectance is a flat surface's at normal incidence, and the colour is that of its mirror reflection in daylight. They and ε are means over polarisations. The film is free-standing and has that mean ε, and the sunlight is AM1.5G. The sphere is far smaller than the wavelength, and a value for a range is a mean over photon energy.", "The lowest plasmon is taken as the first energy at which ε₁ rises through zero with an ε₂ under 2, or under 5 if that zero is sharp. The strongest peak of energy loss can lie far higher. Over 8 eV ε₁ often grazes zero, so the plasmon can be many eV wide, and another zero could have counted. Its energy hasn't been tested against measurement."], "structure": {"cell": {"a": 4.279, "c": 6.02}, "sites": [["Rh", "1a", 0, 0, 0], ["Ir", "1b", 0, 0, 0.5], ["Ir", "1c", 0.5, 0.5, 0], ["Ir", "1d", 0.5, 0.5, 0.5], ["Ga", "4i", 0, 0.5, 0.2476]], "relaxed_in": "r²SCAN", "starting_structure": "a calculated one from the Alexandria database"}, "values": {"unscreened_plasma_energy_of_free_electrons_eV": 5.02, "least_unscreened_plasma_energy_over_polarisations_eV": 4.92, "polarisation_of_plasmon_and_onset": "none, as they are those of the mean ε", "lowest_plasmon_eV": 19.82, "interband_onset_eV": null, "reflectance_percent": {"450 nm": 47, "550 nm": 46, "633 nm": 48, "650 nm": 48}, "permittivity_at_633_nm": {"ε1": 3.3, "ε2": 17}, "interband_ε2": {"0.5 eV": 22, "0.75 eV": 24, "1 eV": 27, "1.25 eV": 21, "1.5 eV": 19, "2 eV": 16, "3 eV": 13, "5 eV": 6.1}, "colour_CIELAB": {"L*": 74, "a*": 1, "b*": 0, "C*": 1}, "sunlight_absorbed_by_an_opaque_piece_percent": 46, "daylight_through_a_10_nm_film_percent": 28, "width_of_hyperbolic_range_eV": 0.0, "absorption_of_a_small_sphere_in_water_um2_per_um3": {"400 to 700 nm": 14, "700 to 1350 nm": 6.6}, "mean_interband_ε2_from_800_to_2500_nm": 23}, "ground_state": {"method": "r²SCAN", "program": "dft", "energy_above_hull_meV_per_atom": 5, "magnetic_order": "none"}, "notes_on_the_results": {"notes": ["The free electrons' plasma energy is 5.02 eV (5.1 across c and 4.9 along c). The mean ε₁ first rises through zero at 1.42 eV, but with an ε₂ of 20 that is too damped to count as a plasmon. The lowest zero that is sharp, or has little loss, is the plasmon at 19.82 eV.", "Up to 8 eV, the mean ε₂ of the transitions between bands has local peaks of 27 at 1.0 eV and 13 at 7.6 eV. It is already over 1 at 0.3 eV, the lowest energy that is looked at, so no onset is given. A clear window, in which it stays under 1 just above the plasmon, is looked for only where the plasmon lies under 5 eV.", "Between 0.5 and 5 eV, a small sphere of it in water absorbs with its most prominent peak at 4.92 eV, where its cross-section for each volume is 60 μm² per μm³ and ε is 0.42 + 6.4i. The sphere's plasmon needs ε₁ near −3.5 and a small ε₂.", "From 1.39 eV to 1.55 eV, ε₁ is negative for one polarisation and positive for another, and that is the widest of several such stretches. But to count as hyperbolic it has to be larger in size than ε₂ in both, and no such range is 0.05 eV wide. Within that stretch it comes nearest at 1.47 eV, where ε is 1.2 + 20i across c and −1.1 + 19i along c."]}, "run_times": {"this_property": ["r²SCAN single point with independent-particle optics (8 atoms, 490 k-points, 245-point k-mesh for the optics, 117 bands, k·p interpolation between the k-points): 77 s on 4 vCPUs (AMD EPYC)."]}}